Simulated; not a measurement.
{"formula": "CaAgScSe3", "space_group": "Cmcm", "property": "relaxed structure and formation energy", "method": {"name": "r²SCAN", "program": "dft", "known_error": "On compounds other than oxides and halides in our tests, it missed measured formation enthalpies by 0.06 eV per atom and volumes by 1.6% on average. Its competing phases and elements may have used any of our builds. Put on one zero, their energies agreed within 0.13 meV per atom in nine of ten, but about one magnetic run in fifty ended in another state."}, "notes": ["A learned potential took the relaxation's first steps, and DFT finished it. No distortion of lower symmetry was looked for, except any that an order of spins or orbitals brings, so the crystal may be unstable against one.", "The hull is built from a list of measured and predicted phases of these elements, in the same method. Most of those were relaxed by a learned potential and then loosely by DFT, which in a few left the potential's cell as it was.", "In our tests the cohesive energies of 22 transition metals missed by 0.4 eV per atom on average, and a compound carries its elements' errors in proportion.", "A label such as Se1 counts that element's sites, in the structure's order.", "Our list of phases has no other structure of this formula, so none was compared.", "r²SCAN puts Cu's and Ag's filled d levels too high, so such a compound's gap is typically 0.6 to 1.1 eV too narrow, and can close."], "structure": {"cell": {"a": 3.975, "b": 13.295, "c": 10.426}, "sites": [["Ag", "4c", 0, 0.4731, 0.25], ["Ca", "4c", 0, 0.7611, 0.25], ["Sc", "4a", 0, 0, 0], ["Se", "4c", 0, 0.0984, 0.25], ["Se", "8f", 0, 0.3609, 0.0511]], "relaxed_in": "r²SCAN", "before_relaxation": {"source": "a calculated one from the Open Quantum Materials Database", "space_group": "Cmcm", "cell": {"a": 3.977, "b": 13.319, "c": 10.382}, "sites": [["Ag", "4c", 0, 0.4704, 0.25], ["Ca", "4c", 0, 0.761, 0.25], ["Sc", "4a", 0, 0, 0], ["Se", "4c", 0, 0.0976, 0.25], ["Se", "8f", 0, 0.3587, 0.0482]]}}, "values": {"formation_energy_eV_per_atom": -1.53, "energy_above_hull_meV_per_atom": 99, "cohesive_energy_eV_per_atom": 4.29, "band_gap_eV": 1.23, "gap_is_direct": false, "least_direct_gap_eV": 1.38, "density_g_per_cm3": 5.18, "volume_Å3_per_atom": 22.96, "magnetic_order": "none", "dimensions_of_bonding": 3, "is_polar": false, "nearest_neighbours_Å": {"Ag–Se": 2.55, "Sc–Se": 2.77, "Ca–Se": 2.94}, "neighbours": {"Ag": "4 Se (2 at 2.55 and 2 at 2.59 Å) and 4 Sc at 3.30 Å [AgSe₄ tetrahedron, angles 100 to 112°]", "Ca": "8 Se (2 at 2.94, 4 at 3.16 and 2 at 3.53 Å) and 2 Ag at 3.45 Å", "Sc": "6 Se (4 at 2.77 and 2 at 2.92 Å) and 4 Ag at 3.30 Å [ScSe₆ octahedron, angles 83 to 97°]", "Se1": "2 Ag at 2.59 Å (100° apart), 2 Sc at 2.92 Å and 2 Ca at 2.94 Å", "Se2": "1 Ag at 2.55 Å, 2 Sc at 2.77 Å and 3 Ca (2 at 3.16 and 1 at 3.53 Å)"}, "shortest_distances_of_other_pairs_Å": {"Ag–Ag": 3.97, "Ca–Ca": 3.97, "Sc–Sc": 3.97}, "lowest_mixture_of_other_formulas": [{"formula": "AgScSe2", "space_group": "P-3m1", "share_of_atoms": 0.667, "formation_energy_eV_per_atom": -1.281, "structure_is_from": "the Materials Project"}, {"formula": "CaSe", "space_group": "Fm-3m", "share_of_atoms": 0.333, "formation_energy_eV_per_atom": -2.324, "structure_is_from": "the Materials Project"}], "energy_above_that_mixture_meV_per_atom": 99}, "notes_on_the_results": {"notes": ["Through its 4 Se, Ag shares edges with 3 Ca and 4 Sc, and corners with 2 Ag (Ag–Se–Ag 100°) and 4 Ca. Through its 8 Se, Ca shares faces with 2 Ca, edges with 3 Ag, 4 Ca and 6 Sc, and corners with 4 Ag and 4 Sc. Through its 6 Se, Sc shares edges with 4 Ag, 6 Ca and 2 Sc, and corners with 4 Ca and 2 Sc (Sc–Se–Sc 127°).", "The formation energy is relative to fcc Ag, fcc Ca, hcp Sc (ferromagnetic in r²SCAN, unlike the real metal; the moments lower that metal by about 40 meV per Sc atom) and trigonal Se.", "No moments survive from a start with parallel spins.", "The band gap is indirect, from Γ to the zone-boundary point k = (0, 1, 0). The least direct gap lies at Γ. Here k is in the reciprocal axes of the conventional cell."]}, "run_times": {"relaxation_and_ground_state": ["The learned potential PET-MAD, first guess at the structure, which DFT may not use (12 atoms): 11 s on 4 vCPUs (Intel Xeon).", "r²SCAN single point, 2 runs (12 atoms): 15 s (48 k-points, spin-polarised) and 18 s (180 k-points) on 4 vCPUs.", "r²SCAN relaxation (12 atoms, 48 k-points, 5 steps): 31 s on 4 vCPUs (Intel Xeon).", "r²SCAN single point with band energies, 2 runs (12 atoms, 48 k-points): 12 s (bands at 8 k-points) and 24 s (bands at 50 k-points) on 4 vCPUs (Intel Xeon).", "Together these used 7.4 vCPU-minutes."]}}